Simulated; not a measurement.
{"formula": "CaIn2I2Br2", "space_group": "C2/m", "property": "spin–orbit splittings at the band edges", "method": {"name": "r²SCAN with spin–orbit coupling", "program": "dft", "known_error": "In our tests on 11 semiconductors with no atom heavier than tellurium, r²SCAN's split-off energies were typically 5% under the measured ones (in Carrier and Wei, arXiv:cond-mat/0403409), while its gaps are usually too narrow, and its spin splittings have had only one test against measurement (Sakano et al., arXiv:1205.3005)."}, "notes": ["The bands, and so the gap, were made self-consistent with spin–orbit coupling, with no atom moved.", "The crystal has an inversion, which with time reversal keeps every level twofold, so no band's spins are split.", "Coordinates of k are in the reciprocal axes of the conventional cell.", "The remaining notes are on the crystal's structure and ground state.", "The gap of a halide in r²SCAN+rVV10 is typically 25 to 35% too narrow, by our tests."], "caution": "The crystal's structure or ground state is in some doubt; see the notes after the results.", "values": {"r²SCAN_gap_without_the_coupling_eV": 2.88, "r²SCAN_gap_with_the_coupling_eV": 2.84, "valence_top_at": "zone-boundary point k = (1, 0, 0)", "conduction_bottom_at": "near k = (0.13, 0, −0.5)", "valence_spin_splitting_meV": 0, "valence_spin_splitting_coefficient_α_eV_Å": 0, "conduction_spin_splitting_meV": 0, "conduction_spin_splitting_coefficient_α_eV_Å": 0}, "structure": {"cell": {"a": 15.297, "b": 4.46, "c": 8.941, "beta": 121.74}, "sites": [["Ca", "2a", 0, 0, 0], ["In", "4i", 0.1291, 0, 0.5575], ["I", "4i", 0.4468, 0, 0.1872], ["Br", "4i", 0.2056, 0, 0.2944]], "relaxed_in": "r²SCAN+rVV10", "starting_structure": "a calculated one from the Alexandria database"}, "ground_state": {"method": "r²SCAN+rVV10", "program": "dft", "energy_above_hull_meV_per_atom": 75, "magnetic_order": "none"}, "notes_on_the_results": {"notes": ["Without the coupling, neither edge is a threefold level that lies clear of the other bands, so no split-off energy is given.", "The remaining notes are on the crystal's structure and ground state.", "The crystal's strongest bonds, judged by their lengths, formed layers before its relaxation, and now form a three-dimensional network."]}, "run_times": {"this_property": ["r²SCAN single point, 2 runs (7 atoms): 14 s (45 k-points) and 17 s (144 k-points) on 4 vCPUs (Intel Xeon).", "r²SCAN single point with band energies, 3 runs (7 atoms, 45 k-points): from 19 s (bands at 48 k-points) to 33 s (bands at 106 k-points) on 4 vCPUs (Intel Xeon), summing to 73 s.", "r²SCAN+SOC single point with band energies (7 atoms, 45 k-points, with a search for the band edges over many further k-points): 6 s on 16 vCPUs (AMD EPYC).", "Together these used 8.5 vCPU-minutes."]}}